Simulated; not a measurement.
{"formula": "Tl4CrBr6", "space_group": "P4/mnc", "property": "altermagnetism and spin splitting", "method": {"name": "r²SCAN+U+rVV10 (U = 1 eV on Cr)", "program": "dft", "known_error": "Its classing of a given order agreed with a second analysis for all 137 antiferromagnets in our tests, and r²SCAN overstated the largest splitting by 40% in the one metal that we set against photoemission (Yang et al., arXiv:2405.12575)."}, "notes": ["These values belong to the calculated collinear order, which may well not be the real one, and another order would have others.", "In the calculated order, spins are opposed in all of the Cr–Cr pairs at 7.59 Å and in none at 8.60 Å. The real crystal's pattern can be another.", "The remaining notes are on the crystal's structure and ground state.", "In our tests on five chlorides and bromides, the gap in r²SCAN with a U was up to 1.5 eV too narrow.", "r²SCAN+U+rVV10 can choose the wrong magnetic order, or give one to a crystal that really has none."], "caution": "Some of these results are doubtful; see the notes after them.", "structure": {"cell": {"a": 8.595, "c": 9.099}, "sites": [["Tl", "8g", 0.1445, 0.6445, 0.25], ["Cr", "2a", 0, 0, 0], ["Br", "4e", 0, 0, 0.2785], ["Br", "8h", 0.1389, 0.2957, 0]], "relaxed_in": "r²SCAN+U+rVV10 (U = 1 eV on Cr)", "starting_structure": "a calculated one from the Alexandria database"}, "values": {"is_altermagnet": true, "largest_spin_moment_within_a_sphere_μB": 3.57, "wave_type": "g", "mean_splitting_in_the_top_1_eV_of_filled_states_eV": 0.001, "mean_splitting_in_the_bottom_1_eV_of_empty_states_eV": 0.001, "largest_splitting_in_those_filled_states_eV": 0.016, "is_clearly_below_other_sorts_of_order": false, "best_other_order_less_best_altermagnet_meV_per_magnetic_atom": -0.5}, "ground_state": {"method": "r²SCAN+U+rVV10", "program": "dft", "energy_above_hull_meV_per_atom": 0, "magnetic_order": "antiferromagnetic", "kind_of_order_is_decided_in_this_method": false}, "notes_on_the_results": {"notes": ["It is an altermagnet, of g-wave type. No translation or inversion takes one spin's atoms to the other's, but a twofold rotation does. So the two spins' bands are split, with a sign that changes across four surfaces through Γ. Of the orders that were searched, the best that isn't an altermagnet lies within 0.5 meV per Cr of it, which is too close to rank. That compares the best order of each sort on the structure and k-points of the search's rougher runs, and so leaves out what each gains by relaxing. An order that alternates from cell to cell is no altermagnet. For each of the 5 distinct ways to double the cell, the one that is most like this order was also run, with no atom moved from this order's own relaxed structure. The lowest of those, which alternates across the (111) planes, lies within 0.5 meV per Cr of it, which is too close to rank. The energy that is given for the best other order counts the lowest of the doubled cells too.", "The splittings leave out spin–orbit coupling, and are between each band and the same band of the other spin at its k-point. A mean splitting is over a mesh of 251 k-points that is skewed to keep off the planes where symmetry allows no splitting. The largest splitting found in the top 1 eV of the filled states is 0.016 eV, between −1.01 and −0.99 eV from the valence top, at a point near k = (0.26, 0.09, 0.08). Bands are paired in order of energy, which understates a splitting where they cross. Here k is in the reciprocal axes of the conventional cell.", "The remaining notes are on the crystal's structure and ground state.", "The magnetic order is undecided, since the lowest states are too close to rank with confidence. The spins lie 7.6 Å or more apart and hardly couple, so they would be paramagnetic at all but the lowest temperatures.", "The gap depends on the order: in r²SCAN+U+rVV10 and on the same k-points, another state, with a net moment of 4.0 μB per formula unit, has a gap that is 0.23 eV narrower."]}, "run_times": {"this_property": ["r²SCAN+U+rVV10 single point with band energies (22 atoms, 54 k-points, bands at 125 k-points, spin-polarised): 82 s on 16 vCPUs (Intel Xeon).", "r²SCAN+U+rVV10 single point, 6 runs (spin-polarised): from 19 s (22 atoms, 32 k-points) to 43 s (44 atoms, 16 k-points) on 16 vCPUs (Intel Xeon), summing to 2.9 min.", "Together these used 68 vCPU-minutes."]}}